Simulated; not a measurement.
{"film": "amorphous Ta₂O₅", "guest": "Tl", "charge": "+1", "method": "Plane-wave PAW DFT in our DFT code, at Γ, in fixed periodic cells with one added atom of the guest. Many starts were proposed by a learned potential, and r²SCAN found every structure here, with a cutoff of 330 eV, coarse grids and a held total spin. Energies are single points at those structures, with a free spin and the program's search for lower electronic states, in r²SCAN, r²SCAN+rVV10 and PBEsol at 570 eV, and in HSE06 and DD-PBE0 at 510 eV. (The cutoffs are smooth, and the program's warnings quote their upper ends, 10% higher.) Another method may prefer another site, spin or path than r²SCAN's. DD-PBE0 is PBE0 with 1/ε∞ of exact exchange, here 0.23. A full shell with a wide gap was tested for a magnetic state only in r²SCAN. There is no spin–orbit coupling, and no thermal or zero-point term. A cell's highest filled and lowest empty Kohn–Sham levels are given where they lie at the guest, shifted for its images, which can put them outside the gap.", "cells": "The film is modelled by 6 periodic cells, with no surface, which were chosen from 8 for a low energy and a wide gap. First the learned potential PET-MAD-S 1.6 quenched them from the melt at a median rate of about 70 K/ps, with springs to keep hot anions from pairing. r²SCAN, in an earlier build of our DFT code, then aged each by keeping whichever of over 100 local disturbances lowered it, and r²SCAN+rVV10 relaxed it to zero stress. This record uses 3 of them.", "check_against_measurements": "This film and charge haven't been checked. In the method's main check, which it missed, singly charged ions' barriers in SiO₂ and As₂Se₃ were about a quarter too low. Six looser comparisons were from 56% too low to 31% too high, and four disputed or doubtful measurements were missed by factors of 2 to 9.", "known_errors": "Cells' barriers scatter by a median 21% of their mean. A missed chain leaves a barrier too high, and a missed site too low. Searched twice as hard from another seed, 11 barriers under 2.8 eV moved by a mean of 7% (37% at worst). Higher ones are usually too high: 11 moved by a mean of 12% (39% at worst), mostly downwards. The RPA, at r²SCAN's structures, differed from 113 full shells' barriers by a mean of 4%, and VASP's r²SCAN from 14 barriers by 1%. In cells four times as large, 9 barriers at charge +1 moved by a mean of 1.4%, and 3 other saddles weren't found again. Real films have rarer and deeper traps, and other defects, than a few small cells do.", "film_alone": {"atoms_in_a_cell": {"O": 75, "Ta": 30}, "density_g_per_cm3": 7.82, "r²SCAN_permittivity_at_Γ_as_a_median_of_three_cells": {"static": 22.33, "optical": 4.35}, "gap_at_Γ_eV": {"r²SCAN": 3.74, "r²SCAN+rVV10": 3.73, "PBEsol": 3.27, "HSE06": 4.81, "DD-PBE0": 5.39}}, "definitions": "A cell's barrier is the highest top on the lowest chain of hops found that takes the guest from its lowest site to a site at least 10 Å away, and counts from the lowest site. The search, in r²SCAN, pulled the guest from the low sites in many directions, ran elastic bands between some of them, converged the saddles that mattered, and relaxed to both sides of each. The other methods were run only at the first site and r²SCAN's one or two highest tops, so they can miss their own highest. It's that atom's own barrier, with no field and no other defect. The charge is the whole cell's, and the barrier has no correction for its images. The film's strain energy is that of its atoms as they stand, with the guest taken away, over the untouched film. Its lasting change compares the last site with the first, each emptied and relaxed. Two of the film's atoms count as bonded up to 0.33 Å over their covalent radii's sum, unless both are Si, Ge, B or P and they share two or more N, O or C neighbours. A bond is listed as broken or made only if their distance also changes by over 0.5 Å, and a metal's contacts with metals, Si or Ge aren't listed.", "this_charge's_mean_energy_over_the_stablest_at_mid-gap_eV": {"r²SCAN": 0.0, "HSE06": 0.0}, "methods_spread_percent_of_r²SCAN's": 15, "methods_agree_on_the_cells'_order": true, "by_cell": {"cell 1": {"search": "6 paths that a learned potential proposed, 448 pulls and 26 bands met 51 sites and 13 converged saddles, in 10,720 force calls, of which the last 4,695 gained little or nothing. It had gone on from a lower site that was found after it first ended.", "r²SCAN": {"lowest_site": {"film's_bonds_changed": {"broken": {"Ta–O": 4}, "made": {"Ta–O": 5}}, "neighbours_Å": "O 2.58", "guest's_Bader_charge_e": 0.83, "cell's_moment_μB": 0, "film's_strain_energy_eV": 0.1, "atoms_within_3.6_Å_of_the_guest_xyz": "O 0.81 2.44 0.28; O 2.50 -1.09 -0.13; O 1.65 0.51 -2.29; O -2.39 0.32 -1.73; O -1.58 -2.22 -1.32; O -0.88 2.37 -1.82; O 1.27 -1.39 2.50; O -0.10 1.37 2.89; O 2.37 0.90 2.05; O -1.81 2.51 1.14; O 1.23 -2.23 -2.11; O -0.65 -2.80 1.89; O -2.89 -1.93 0.70; Ta -0.94 3.46 -0.21"}, "highest_top": {"distance_from_the_lowest_site_Å": 3.0, "film's_bonds_changed_since_then": {"broken": {"Ta–O": 7}, "made": {"Ta–O": 5}}, "neighbours_Å": "O 2.45, O 2.57, O 2.59", "guest's_Bader_charge_e": 0.75, "cell's_moment_μB": 0, "highest_filled_level": {"over_the_film's_valence_edge_eV": 0.4, "share_on_the_guest": 0.26}, "film's_strain_energy_eV": 1.75, "atoms_within_3.6_Å_of_the_guest_xyz": "O -0.94 0.40 2.23; O -2.53 0.48 -0.09; O 1.11 -1.31 -1.94; O -0.54 1.50 -2.36; O -1.60 -0.96 -2.22; O 2.35 0.15 1.85; Ta 0.14 -0.15 -2.99; Ta 0.77 0.74 2.81; O -1.27 2.77 0.32; O 0.77 2.43 1.98; O 0.92 -2.96 1.26; Ta 1.32 -3.04 -0.86; O 2.85 -1.89 -0.10; Ta -2.71 1.44 1.58"}, "hops": [{"top_eV": 1.61, "neighbours_at_the_top_Å": "O 2.61", "next_site_eV": 0.32, "neighbours_there_Å": "O 2.60", "guest_moves_Å": 0.1, "film's_largest_move_Å": 1.8}, {"top_eV": 3.2, "neighbours_at_the_top_Å": "O 2.45, O 2.57, O 2.59", "next_site_eV": 1.12, "neighbours_there_Å": "O 2.52, O 2.53, O 2.69", "guest_moves_Å": 5.4, "film's_largest_move_Å": 0.2}, {"top_eV": 2.84, "neighbours_at_the_top_Å": "O 2.42, O 2.57, O 2.57, Ta 2.99", "next_site_eV": 1.51, "neighbours_there_Å": "O 2.47, O 2.53", "guest_moves_Å": 5.6, "film's_largest_move_Å": 0.4, "lesser_sites_passed": 1}], "film's_bonds_changed_at_the_end": {"broken": {"Ta–O": 5}, "made": {"Ta–O": 4}}, "lasting_change_in_the_film_eV": 0.21}}, "cell 2": {"search": "3 paths that a learned potential proposed, 280 pulls and 12 bands met 63 sites and 17 converged saddles, in 7,614 force calls, of which the last 4,667 gained little or nothing.", "r²SCAN": {"lowest_site": {"film's_bonds_changed": "none", "neighbours_Å": "O 2.56, O 2.59, O 2.70", "guest's_Bader_charge_e": 0.84, "cell's_moment_μB": 0, "highest_filled_level": {"over_the_film's_valence_edge_eV": 0.41, "share_on_the_guest": 0.42}, "film's_strain_energy_eV": 0.34, "atoms_within_3.6_Å_of_the_guest_xyz": "O -2.16 1.16 -0.72; O -0.05 -2.39 1.00; O 0.06 2.65 -0.53; O 1.00 -1.02 -2.32; O 2.46 1.18 0.42; O -2.34 -0.88 1.42; O 0.90 0.50 2.88; O 2.92 -1.04 -0.57; O -1.63 1.76 2.17; Ta 1.84 2.98 0.07; Ta -2.08 -2.73 0.96"}, "highest_top": {"distance_from_the_lowest_site_Å": 8.1, "film's_bonds_changed_since_then": {"broken": {"Ta–O": 1}, "made": {"Ta–O": 3}}, "neighbours_Å": "O 2.40, O 2.41, O 2.41, O 2.65, Ta 3.04", "guest's_Bader_charge_e": 0.76, "cell's_moment_μB": 0, "highest_filled_level": {"over_the_film's_valence_edge_eV": 0.63, "share_on_the_guest": 0.29}, "film's_strain_energy_eV": 2.11, "atoms_within_3.6_Å_of_the_guest_xyz": "O 0.12 -1.40 -1.94; O 0.63 1.83 -1.43; O 0.32 -2.24 0.82; O -1.08 -0.34 2.40; Ta -0.27 2.88 -0.10; O -1.72 2.20 0.91; O 1.64 -0.07 2.54; Ta -2.68 0.50 1.35; Ta 1.24 -2.72 -0.98; Ta 0.65 -1.72 2.63; O -2.76 -1.40 0.84; O 2.84 -1.59 -0.32; O 0.94 2.79 1.52; O -2.08 0.42 -2.59; O -3.31 0.81 -0.51"}, "hops": [{"top_eV": 2.3, "neighbours_at_the_top_Å": "O 2.33, O 2.42, Ta 2.76", "next_site_eV": 1.98, "neighbours_there_Å": "O 2.51, O 2.60, O 2.61, O 2.62, Ta 3.00", "guest_moves_Å": 3.9, "film's_largest_move_Å": 0.6}, {"top_eV": 3.52, "neighbours_at_the_top_Å": "O 2.40, O 2.41, O 2.41, O 2.65, Ta 3.04", "next_site_eV": 1.72, "neighbours_there_Å": "O 2.53, O 2.57, O 2.59", "guest_moves_Å": 5.4, "film's_largest_move_Å": 0.9, "lesser_sites_passed": 6}, {"top_eV": 2.77, "top_is": "the highest point of a pull or a band, as no saddle converged", "neighbours_at_the_top_Å": "O 2.42, O 2.48, O 2.58, Ta 3.14", "next_site_eV": 2.49, "neighbours_there_Å": "O 2.36, O 2.48, O 2.60, Ta 2.87", "guest_moves_Å": 2.0, "film's_largest_move_Å": 1.7}], "film's_bonds_changed_at_the_end": {"broken": {"Ta–O": 4}, "made": {"Ta–O": 7}}, "lasting_change_in_the_film_eV": 0.21}}, "cell 3": {"search": "144 pulls and 10 bands met 24 sites and 9 converged saddles, in 3,442 force calls, until nothing was left to try.", "r²SCAN": {"lowest_site": {"film's_bonds_changed": "none", "neighbours_Å": "O 2.56", "guest's_Bader_charge_e": 0.8, "cell's_moment_μB": 0, "film's_strain_energy_eV": 0.35, "atoms_within_3.6_Å_of_the_guest_xyz": "O 0.20 0.87 2.40; O -0.87 -1.85 -1.94; O 2.05 -1.77 -0.92; O -1.59 1.70 -1.77; O -0.92 -2.83 0.51; O -1.86 2.23 0.85; O 1.11 1.97 -2.18; O 2.58 -0.37 1.93; O 0.48 -2.18 2.47; O 3.24 0.52 -0.69; Ta -0.37 1.27 -3.17; O -3.24 -1.09 -0.31; Ta -0.85 2.41 2.38; Ta 0.87 -2.51 -2.35; Ta 1.16 -0.72 3.32"}, "highest_top": {"distance_from_the_lowest_site_Å": 2.9, "film's_bonds_changed_since_then": {"broken": {"Ta–O": 1}, "made": {"Ta–O": 3}}, "neighbours_Å": "O 2.54, O 2.57, O 2.63, O 2.66", "guest's_Bader_charge_e": 0.78, "cell's_moment_μB": 0, "highest_filled_level": {"over_the_film's_valence_edge_eV": 0.32, "share_on_the_guest": 0.28}, "film's_strain_energy_eV": 1.97, "atoms_within_3.6_Å_of_the_guest_xyz": "O -2.32 -0.53 0.91; O 1.63 1.85 -0.72; O 2.06 -0.27 1.61; O -1.03 -1.67 -1.80; O 0.06 -2.17 1.96; O -0.95 0.33 2.80; Ta -1.35 -0.08 -2.80; Ta 2.58 1.54 0.91; O -2.71 0.57 -1.66; Ta -1.65 -1.62 2.31; O 0.52 -0.01 -3.31; O 1.29 2.14 2.54"}, "hops": [{"top_eV": 2.13, "neighbours_at_the_top_Å": "O 2.54, O 2.57, O 2.63, O 2.66", "next_site_eV": 1.1, "neighbours_there_Å": "O 2.50, O 2.64, O 2.66", "guest_moves_Å": 5.0, "film's_largest_move_Å": 1.2, "lesser_sites_passed": 2}, {"top_eV": 1.46, "neighbours_at_the_top_Å": "O 2.49, O 2.58, O 2.59, O 2.63", "next_site_eV": 0.92, "neighbours_there_Å": "O 2.47, O 2.48, O 2.62", "guest_moves_Å": 1.8, "film's_largest_move_Å": 1.2, "lesser_sites_passed": 1}, {"top_eV": 1.85, "neighbours_at_the_top_Å": "O 2.22, Ta 2.92", "next_site_eV": 0.76, "neighbours_there_Å": "O 2.49, O 2.69, O 2.69", "guest_moves_Å": 4.1, "film's_largest_move_Å": 0.4}, {"top_eV": 2.07, "neighbours_at_the_top_Å": "O 2.40, O 2.56, Ta 2.91", "next_site_eV": 0.97, "neighbours_there_Å": "O 2.52, O 2.69, O 2.69", "guest_moves_Å": 4.5, "film's_largest_move_Å": 1.9}], "film's_bonds_changed_at_the_end": {"broken": {"Ta–O": 4}, "made": {"Ta–O": 5}}, "lasting_change_in_the_film_eV": 0.0}}}, "run_times": ["further relaxations at one charge, in r²SCAN at the searches' cutoff, in our DFT code, 3 runs (106 atoms): 47 to 57 s each on one H100.", "a stretch of the search for hops, in r²SCAN at the searches' cutoff, in our DFT code, 7 runs (106 atoms): 23 to 743 s each on one H100.", "searches for saddles and their ends with a learned potential, and not DFT, 6 runs (106 atoms): 257 to 683 s each on one shared H100.", "saddles from proposed paths, in r²SCAN at the searches' cutoff, in our DFT code, 3 runs (106 atoms): 27 to 31 s each on one H100.", "relaxations of the film with the guest taken out, in r²SCAN at the searches' cutoff, in our DFT code, 4 runs (105 atoms): 189 to 444 s each on 4 vCPUs (AMD EPYC 9755).", "single points in r²SCAN, with the search for lower states, in our DFT code, 9 runs (105 to 106 atoms): 106 to 900 s each on 8 vCPUs (AMD EPYC 9755).", "single points in r²SCAN, then r²SCAN+rVV10, then PBEsol, with the search for lower states, in our DFT code, 7 runs (106 atoms): 175 to 254 s each on 8 vCPUs (AMD EPYC 9755).", "single points in HSE06, then DD-PBE0, with the search for lower states, in our DFT code, 7 runs (106 atoms): 17 to 31 s each on one H100."]}